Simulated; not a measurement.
{"material": "amorphous Y₆₂Mg₃₈ oxide", "family": "amorphous high-κ oxides", "design": {"base": "Y", "second": "Mg", "second_percent": 38, "third": null, "third_percent": 0, "fourth": null, "fourth_percent": 0, "nitrogen": 0}, "nominal_atomic_percent": {"Mg": 16.45, "O": 56.71, "Y": 26.84}, "method": "One cell of this glass, which learned potentials quenched from the melt and DFT then relaxed. One cell's values scatter about the glass's. Springs kept the hot anions from pairing. So fast a quench leaves more disorder than a real glass has, and the composition may really crystallise or unmix. VASP then calculated the cells in r²SCAN+rVV10 at one k-point, without spin. A cell counts as relaxed if no force is over 0.15 eV/Å. A learned potential proposes how the ions follow a strain or a field, and directions in which it slides are pinned. That can leave one cell's modulus a fifth too high. The moduli are Voigt's averages, an upper bound. Neighbours are counted within 1.32 times the cation's usual distance to its three nearest anions, and their means are over the cations. The mean bond length averages each kind of bond's median. The formation energy is from the elements' crystals and molecules, whose runs had their own cutoff and k-meshes, with no correction. The electrons' responses are plain r²SCAN's. The spectrum is of independent electrons on a finer mesh, with the empty bands raised by HSE06's shift. Tauc's line is fitted where α is 30,000 to 200,000 per cm, and no gap is given where it ends well below the cells' lowest transitions. The index is at 633 nm, from ε∞ in a finite field, with that spectrum's dispersion.", "check_against_measurements": {"summary": "Against measurements on dense films and bulk glasses of oxides and oxynitrides, this method's mean error, and its root-mean-square error in a change, were: density 1% low and 5% (45 cases); Young's modulus 18% low and 21% (29 cases); index 1% high and 3% (34 cases); dielectric constant κ 3% low and 37% (76 cases); Tauc gap 13% low and 23% (31 cases, and 1 with no value). Over amorphous materials of all sorts, they were 1% high and 2% for 50 bond lengths, and 1% high and 13% for 53 coordination numbers. No formation energy or thermal conductivity was compared.", "properties": {"density": {"bar": "met", "least_change_taken_as_resolved": "12%"}, "Young's modulus": {"bar": "missed, with an error in a change of 21% (23% among films), against a bar of 11% and 64% for predicting no change", "least_change_taken_as_resolved": "26%"}, "refractive index": {"bar": "missed, with an error in a change of 4.1% among films, against a bar of 3.5% and 19% for predicting no change", "least_change_taken_as_resolved": "7%"}, "dielectric constant κ": {"bar": "missed, with an error in a change of 37% (45% among films), against a bar of 15% and 90% for predicting no change", "least_change_taken_as_resolved": "57%"}, "Tauc gap": {"bar": "missed, with an error in a change of 23%, against a bar of 9% and 39% for predicting no change", "least_change_taken_as_resolved": "26%"}, "mean bond length": {"bar": "missed, with an error in a change of 2.7% among films, against a bar of 2% and 22% for predicting no change", "least_change_taken_as_resolved": "4%"}, "mean coordination number": {"bar": "missed, with an error in a change of 13% (15% among films), against a bar of 10% and 69% for predicting no change", "least_change_taken_as_resolved": "17%"}}}, "atoms_in_the_cell": {"Mg": 16, "O": 55, "Y": 26}, "density_g_per_cm3": 4.628, "youngs_modulus_gpa": 118.629, "mean_coordination": 5.595, "mean_bond_length_angstrom": 2.198, "formation_energy_ev_per_atom": -3.467, "static_dielectric_constant": 17.562, "refractive_index": 1.929, "tauc_gap_ev": 5.074, "bulk_modulus_gpa": 113.072, "shear_modulus_gpa": 44.761, "electronic_dielectric_constant": 3.617, "hse06_gap_between_levels_at_gamma_ev": 4.921, "failures": [], "structure_from_the_learned_potential": {"cubic_cell_side_angstrom": 10.878, "positions_angstrom": {"Mg": [[1.449, 8.06, 5.226], [3.454, 2.96, 4.014], [3.315, 2.06, 6.624], [1.158, 7.395, 7.909], [9.448, 8.169, 7.417], [0.315, 2.667, 9.467], [4.925, 8.337, 2.878], [2.389, 4.995, 7.657], [1.318, 5.564, 10.702], [0.929, 10.631, 6.266], [9.584, 7.438, 3.876], [0.564, 2.501, 6.553], [10.498, 10.574, 3.762], [6.184, 1.222, 8.935], [6.478, 7.053, 0.666], [6.96, 0.222, 5.896]], "O": [[5.287, 6.524, 2.102], [0.391, 8.818, 6.721], [7.311, 1.593, 7.205], [7.902, 0.566, 4.208], [5.411, 7.611, 10.034], [1.045, 9.129, 0.509], [1.964, 6.341, 6.242], [7.424, 3.46, 4.736], [6.964, 0.75, 1.452], [2.813, 0.177, 6.444], [2.089, 3.011, 5.428], [8.854, 7.405, 5.665], [5.327, 10.337, 9.37], [0.639, 6.994, 3.776], [7.932, 9.693, 7.076], [5.38, 2.024, 10.559], [4.808, 4.738, 10.419], [9.763, 9.301, 9.295], [7.39, 4.564, 7.953], [7.626, 7.247, 8.38], [8.185, 3.117, 2.033], [4.296, 4.768, 7.163], [9.702, 9.029, 2.711], [0.266, 3.663, 2.813], [5.463, 3.722, 2.363], [3.457, 8.159, 4.23], [4.823, 2.008, 5.042], [2.426, 9.007, 8.739], [10.285, 3.891, 5.697], [10.247, 1.087, 2.459], [0.311, 1.063, 8.024], [3.235, 4.905, 3.801], [6.313, 5.834, 5.495], [7.668, 8.645, 0.66], [10.39, 6.28, 0.154], [0.091, 1.248, 10.775], [5.405, 9.994, 5.792], [5.338, 10.411, 2.983], [4.861, 7.645, 7.12], [2.21, 6.256, 9.152], [1.745, 3.268, 8.235], [1.419, 9.879, 4.17], [3.738, 9.075, 1.37], [8.919, 5.657, 3.446], [9.556, 3.537, 10.324], [2.35, 6.619, 1.122], [3.228, 1.465, 2.712], [10.467, 0.954, 5.44], [6.794, 8.033, 3.68], [2.758, 0.966, 10.664], [2.012, 3.774, 0.388], [7.673, 5.548, 0.462], [10.226, 6.261, 7.845], [4.679, 2.084, 7.948], [7.967, 0.58, 9.683]], "Y": [[3.665, 10.67, 4.381], [7.193, 9.174, 9.447], [6.06, 3.316, 6.564], [6.753, 8.12, 5.895], [6.336, 1.882, 3.309], [3.553, 2.885, 9.705], [1.828, 8.375, 2.42], [3.285, 7.886, 10.412], [8.69, 5.313, 6.153], [1.058, 4.891, 4.484], [3.729, 5.049, 1.633], [1.131, 10.539, 9.693], [9.424, 2.449, 4.105], [4.174, 9.743, 7.618], [9.904, 8.387, 0.447], [6.779, 5.393, 3.416], [7.544, 9.823, 2.651], [4.044, 6.298, 5.468], [4.626, 0.223, 0.832], [8.934, 1.48, 0.622], [9.098, 0.463, 7.874], [8.914, 5.525, 9.368], [1.354, 1.942, 1.587], [6.51, 3.646, 0.452], [5.637, 6.048, 8.506], [9.63, 4.737, 1.588]]}}, "structure_relaxed_by_dft": {"cubic_cell_side_angstrom": 10.871, "positions_angstrom": {"Mg": [[1.465, 8.061, 5.219], [3.434, 2.959, 4.013], [3.284, 2.072, 6.633], [1.179, 7.396, 7.898], [9.461, 8.16, 7.408], [0.422, 2.794, 9.608], [4.921, 8.346, 2.903], [2.375, 4.977, 7.642], [1.304, 5.596, 10.669], [0.919, 10.634, 6.262], [9.597, 7.427, 3.878], [0.553, 2.492, 6.557], [10.498, 10.561, 3.765], [6.175, 1.204, 8.937], [6.476, 7.08, 0.701], [6.986, 0.22, 5.904]], "O": [[5.262, 6.536, 2.117], [0.406, 8.81, 6.709], [7.309, 1.586, 7.221], [7.892, 0.578, 4.203], [5.424, 7.587, 10.04], [1.049, 9.135, 0.502], [1.961, 6.326, 6.229], [7.418, 3.464, 4.739], [6.951, 0.763, 1.466], [2.81, 0.178, 6.432], [2.072, 3.014, 5.416], [8.858, 7.39, 5.661], [5.307, 10.314, 9.382], [0.654, 6.989, 3.771], [7.95, 9.689, 7.072], [5.382, 2.028, 10.552], [4.763, 4.712, 10.439], [9.753, 9.287, 9.285], [7.363, 4.548, 7.991], [7.619, 7.236, 8.343], [8.186, 3.123, 2.039], [4.284, 4.745, 7.168], [9.696, 9.021, 2.721], [0.282, 3.633, 2.799], [5.48, 3.745, 2.358], [3.457, 8.157, 4.258], [4.808, 2.019, 5.04], [2.432, 8.982, 8.718], [10.27, 3.887, 5.702], [10.231, 1.055, 2.429], [0.353, 0.99, 7.958], [3.226, 4.903, 3.792], [6.315, 5.826, 5.506], [7.659, 8.672, 0.665], [10.374, 6.305, 0.148], [0.061, 1.234, 10.717], [5.42, 9.996, 5.791], [5.336, 10.398, 2.98], [4.846, 7.642, 7.117], [2.246, 6.246, 9.132], [1.764, 3.222, 8.189], [1.431, 9.885, 4.152], [3.739, 9.065, 1.382], [8.947, 5.632, 3.453], [9.519, 3.545, 10.329], [2.345, 6.595, 1.111], [3.237, 1.494, 2.675], [10.459, 0.956, 5.404], [6.787, 8.026, 3.684], [2.752, 0.959, 10.64], [1.781, 3.708, 0.215], [7.658, 5.566, 0.49], [10.238, 6.256, 7.867], [4.666, 2.057, 7.946], [7.941, 0.555, 9.7]], "Y": [[3.668, 10.678, 4.38], [7.185, 9.16, 9.432], [6.055, 3.3, 6.574], [6.754, 8.109, 5.906], [6.328, 1.893, 3.308], [3.554, 2.875, 9.687], [1.83, 8.366, 2.412], [3.294, 7.897, 10.408], [8.677, 5.306, 6.166], [1.044, 4.885, 4.482], [3.757, 5.065, 1.641], [1.139, 10.537, 9.651], [9.416, 2.451, 4.097], [4.168, 9.754, 7.601], [9.898, 8.415, 0.45], [6.798, 5.394, 3.415], [7.54, 9.83, 2.658], [4.041, 6.285, 5.463], [4.636, 0.226, 0.832], [8.92, 1.481, 0.612], [9.112, 0.461, 7.913], [8.895, 5.533, 9.375], [1.324, 1.893, 1.575], [6.52, 3.649, 0.438], [5.616, 6.043, 8.5], [9.65, 4.733, 1.578]]}}, "run_times": ["melt and quench on the learned potential PET-MAD-S 1.6 (with VASP's single points, to correct its pressure), 6 runs (97 atoms): 4,344 to 6,273 s each on 4 vCPUs (AMD EPYC).", "r²SCAN+rVV10 relaxation in VASP, 6 runs (97 atoms): 397 to 1,404 s each on 16 vCPUs (AMD EPYC, Intel Xeon).", "r²SCAN response to a field in VASP, 4 runs (97 atoms): 1,897 to 2,351 s each on 16 vCPUs (AMD EPYC).", "r²SCAN+rVV10 force constants in VASP, 4 runs (97 atoms): 559 to 736 s each on 16 vCPUs (AMD EPYC).", "r²SCAN+rVV10 elastic constants in VASP, 6 runs (97 atoms): 929 to 1,913 s each on 16 vCPUs (AMD EPYC).", "HSE06 levels in VASP, 4 runs (97 atoms): 288 to 474 s each on 16 vCPUs (AMD EPYC).", "r²SCAN optical spectrum in VASP, 4 runs (97 atoms): 570 to 1,049 s each on 16 vCPUs (AMD EPYC)."]}